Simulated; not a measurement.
{"formula": "CoFeF4", "space_group": "P2_1/c", "property": "band gap", "method": {"name": "HSE06, without phonons or spin–orbit coupling", "program": "dft", "known_error": "In our tests on 44 magnetic insulators of 3d metals, HSE06 missed the measured gap, mostly an edge of absorption, by 0.7 eV on average, and was usually too wide."}, "notes": ["Excitations within a partly filled d shell can absorb light far below this gap.", "Coordinates of k are in the reciprocal axes of the conventional cell.", "The remaining notes are on the crystal's structure and ground state.", "r²SCAN+U can choose the wrong magnetic order, or give one to a crystal that really has none."], "structure": {"cell": {"a": 5.72, "b": 4.688, "c": 5.713, "beta": 110.66}, "sites": [["Co", "2a", 0, 0, 0], ["Fe", "2d", 0.5, 0, 0.5], ["F", "4e", 0.1479, 0.2001, 0.3403], ["F", "4e", 0.3452, 0.6956, 0.643]], "relaxed_in": "r²SCAN+U (U = 2.3 eV on Co and 2.5 eV on Fe)", "starting_structure": "a calculated one from the Alexandria database"}, "values": {"band_gap_eV": 3.69, "gap_type": "indirect, but nearly direct", "valence_top_at": "zone-boundary point k = (0, 0.5, 0.5)", "conduction_bottom_at": "zone-boundary point k = (0, 0.5, 0)", "least_direct_gap_eV": 3.72, "least_direct_gap_at": "zone-boundary point k = (0, 0.5, 0.5)", "sizes_of_the_largest_moments_within_atomic_spheres_μB": {"Fe": 3.46, "Co": 2.65}}, "ground_state": {"method": "r²SCAN+U", "program": "dft", "energy_above_hull_meV_per_atom": 1, "band_gap_eV": 2.77, "magnetic_order": "antiferromagnetic"}, "run_times": {"this_property": ["HSE06 single point with band energies (12 atoms, 75 k-points, bands at 7 k-points, spin-polarised): 59 s on 16 vCPUs (AMD EPYC)."]}}